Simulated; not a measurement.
{"formula": "NaPtPS4", "space_group": "I4/mcm", "property": "band gap", "method": {"name": "HSE06, without phonons or spin–orbit coupling, but for the values that name the coupling", "program": "dft", "known_error": "In our tests on nine compounds of Pd, Pt or Ir without moments, none an oxide, fluoride or chloride, HSE06 missed the measured gap by 0.3 eV on average, either way."}, "notes": ["The change that spin–orbit coupling makes to the gap is from HSE06 made self-consistent with it.", "Coordinates of k are in the reciprocal axes of the conventional cell."], "values": {"band_gap_eV": 2.61, "gap_type": "indirect", "valence_top_at": "zone-boundary point k = (0, 0, 1)", "conduction_bottom_at": "zone-boundary point k = (0.5, 0.5, 0)", "least_direct_gap_eV": 2.88, "least_direct_gap_at": "zone-boundary point k = (0.5, 0.5, 0)", "band_gap_with_spin_orbit_eV": 2.61, "least_direct_gap_with_spin_orbit_eV": 2.85}, "structure": {"cell": {"a": 7.318, "c": 12.447}, "sites": [["Na", "4a", 0, 0, 0.25], ["Pt", "4d", 0, 0.5, 0], ["P", "4b", 0, 0.5, 0.25], ["S", "16l", 0.1492, 0.6492, 0.1404]], "relaxed_in": "r²SCAN", "starting_structure": "a calculated one, made by putting other elements into a structure from the Materials Project or the Crystallography Open Database and relaxing it with the learned potential PET-OMat"}, "ground_state": {"method": "r²SCAN", "program": "dft", "energy_above_hull_meV_per_atom": 12, "band_gap_eV": 1.73, "band_gap_with_spin_orbit_eV": 1.72, "magnetic_order": "none"}, "run_times": {"this_property": ["HSE06 single point with band energies (14 atoms, 32 k-points, bands at 1 k-point): 8 s on 16 vCPUs (AMD EPYC).", "HSE06 single point (14 atoms, 16 k-points): 12 s on 16 vCPUs (Intel Xeon).", "HSE06+SOC single point (14 atoms, 16 k-points): 94 s on 16 vCPUs (Intel Xeon).", "Together these used 30 vCPU-minutes."]}}